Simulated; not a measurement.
{"formula": "Bi3PS3", "space_group": "P2_1/m", "property": "electric field gradients and quadrupole couplings", "method": {"name": "r²SCAN+rVV10", "program": "dft", "known_error": "In our tests on 74 crystals, 83 quadrupole couplings of various elements lay typically 10% from the measured ones, and within 25% four times in five, though small ones can be far off."}, "notes": ["The gradients are for atoms at rest. Vzz is the tensor's principal value of largest size. A coupling is the size of eQVzz/h, for the isotope's tabulated quadrupole moment Q (Stone, IAEA, INDC(NDS)-0833, 2021, and for Bi arXiv:2503.19488). A site's number counts its element's sites in the structure's order. The gradients are calculated with harder PAW data than usual, which can change the gradients at elements other than Bi by about a tenth.", "Spin–orbit coupling is left out, which can move the gradients at and beside Bi. In our tests it moved some heavy elements' by next to nothing, and Bi's in Bi₂Se₃ by over half.", "The remaining notes are on the crystal's structure and ground state.", "Without spin–orbit coupling, the gap in r²SCAN+rVV10 of a compound of Pb, Bi or Po can be far wider than the real one, as it is in PbTe and Bi₂Te₃.", "With spin–orbit coupling a gap in r²SCAN+rVV10 is usually too narrow, so it needn't be nearer the real one than the gap without."], "caution": "Some of these results are doubtful; see the notes after them.", "values": {"sites": {"Bi1": {"Vzz_1e21_V_per_m2": -23.2, "asymmetry": 0.08, "Vzz_axis": "towards a neighbouring S", "isotope": "209Bi", "quadrupole_coupling_size_MHz": 237, "highest_NQR_line_MHz": 39.4}, "Bi2": {"Vzz_1e21_V_per_m2": -24.6, "asymmetry": 0.37, "Vzz_axis": "towards a neighbouring P", "isotope": "209Bi", "quadrupole_coupling_size_MHz": 251, "highest_NQR_line_MHz": 41.4}, "Bi3": {"Vzz_1e21_V_per_m2": -7.16, "asymmetry": 0.88, "Vzz_axis": "at 49° to its shortest bond (to S)", "isotope": "209Bi", "quadrupole_coupling_size_MHz": 73.1, "highest_NQR_line_MHz": 11.4}, "P": {"Vzz_1e21_V_per_m2": -1.75, "asymmetry": 0.47}, "S1": {"Vzz_1e21_V_per_m2": 5.83, "asymmetry": 0.09, "isotope": "33S", "quadrupole_coupling_size_MHz": 9.78, "highest_NQR_line_MHz": 4.9}, "S2": {"Vzz_1e21_V_per_m2": 2.66, "asymmetry": 0.15, "isotope": "33S", "quadrupole_coupling_size_MHz": 4.46, "highest_NQR_line_MHz": 2.24}, "S3": {"Vzz_1e21_V_per_m2": -7.76, "asymmetry": 0.18, "isotope": "33S", "quadrupole_coupling_size_MHz": 13.0, "highest_NQR_line_MHz": 6.54}}}, "structure": {"cell": {"a": 8.073, "b": 4.076, "c": 11.437, "beta": 99.78}, "sites": [["Bi", "2e", 0.0944, 0.25, 0.3549], ["Bi", "2e", 0.2275, 0.25, 0.8982], ["Bi", "2e", 0.5968, 0.25, 0.3552], ["P", "2e", 0.1687, 0.25, 0.6498], ["S", "2e", 0.0255, 0.25, 0.1279], ["S", "2e", 0.5409, 0.25, 0.124], ["S", "2e", 0.6688, 0.25, 0.6258]], "relaxed_in": "r²SCAN+rVV10", "starting_structure": "a calculated one from the Alexandria database"}, "ground_state": {"method": "r²SCAN+rVV10", "program": "dft", "energy_above_hull_meV_per_atom": 71, "magnetic_order": "none"}, "notes_on_the_results": {"notes": ["By Löwdin's projections, Bi1's p orbital along the axis of Vzz holds 0.80 electrons, and the two across it 0.77 each on average; Bi2's p orbital along the axis of Vzz holds 0.79 electrons, and the two across it 0.71 each on average; Bi3's p orbital along the axis of Vzz holds 0.80 electrons, and the two across it 0.77 each on average. These counts move charge from anions to cations, so they compare only between sites with like neighbours, and to about 0.03 electron. In our tests an imbalance of under 0.2 electron followed the gradient poorly.", "Where the asymmetry is near 1, Vzz's sign and axis say little.", "The remaining notes are on the crystal's structure and ground state.", "The crystal's relaxation moved far from the starting structure."]}, "run_times": {"this_property": ["r²SCAN+rVV10 single point with electric field gradients (14 atoms, 100 k-points, 800 eV cutoff): 24 s on 16 vCPUs (AMD EPYC).", "r²SCAN+rVV10 single point (14 atoms, 100 k-points): 17 s on 16 vCPUs (AMD EPYC).", "Together these used 11 vCPU-minutes."]}}